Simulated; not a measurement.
{"material": "amorphous SiO₂/largely crystalline HfO₂ with an oxide layer of 75% Nd and 25% Sm", "family": "dipole layers between amorphous silica and largely crystalline hafnia", "design": {"dopant": "Sm", "codopant": "Nd", "share": 75}, "added_cations_1e14_per_cm2": {"Nd": 5.44, "Sm": 1.81}, "method": "Learned potentials made this structure. NEP89 quenched the two films, and PET-MAD relaxed them, and then, with every mass set to 25 u, melted the middle of the stack at 5000 K, held it at 3200 K for 4.5 ps, cooled it to 1400 K in 9 ps and then to 100 K, and relaxed it. r²SCAN in our DFT code at 500 eV (PAW, Γ point, dipole correction) then relaxed it for up to 12 steps, towards 0.12 eV/Å. Atoms tagged 0 stayed where the potentials put them, and those tagged 2 moved as one body. The undoped stacks' and crystalline oxides' values were calculated beforehand in our DFT code, with the same PAW files. A threshold shift is the vacuum step of a blank, which is the same stack with a layer of HfO₂, less this stack's. The learned potential is poor for open 4f shells, so it melted La in place of Nd, and only the DFT relaxation tells the two apart. There Nd is trivalent, with its 4f electrons held in the core, so their levels are left out of the gap. The learned potential is poor for open 4f shells, so it melted Y in place of Sm, and only the DFT relaxation tells the two apart. There Sm is trivalent, with its 4f electrons held in the core, so their levels are left out of the gap.", "check_against_measurements": "This method missed its check: for six elements, differences between mean shifts were 0.32 V off, where 0.25 was allowed and predicting no change gives 0.44. That supports a large change's direction, and not its size. The other quantities are unchecked. No measured shift was compared for Nd. No measured shift was compared for Sm.", "limits": "There is no silicon channel, gate metal or fixed charge, and the layer was put at the interface by hand. The potentials have no explicit long-range electrostatics. PET-MAD's energies favour large dipoles more than r²SCAN's do, so it probably exaggerates differences between layers. The slab's free faces can set its gap. The melt's height is fixed by an assumed volume for each oxide, which the added thickness mostly repeats.", "note": "This is one small glass. Its step scatters from glass to glass by 0.6 to 1.2 V, depending on the layer, so only the mean of many is a prediction. A state's shares are as our DFT code divides it among the atoms, and another division would give other shares.", "caution": "Some of these results are doubtful; see the notes after them.", "zero_of_the_shifts": "The blank only adds HfO₂ to HfO₂, which should shift nothing, yet its vacuum step lies 0.26 ± 0.05 V from that of the stack with no layer, for an unknown cause. So the zero of these shifts is unsure by about that much, and those from the blank were mostly more negative than the measured ones.", "threshold_shift_of_all_cells_V": {"mean": -0.48, "standard_error": 0.07, "cells": 128, "mean_from_the_stack_with_no_layer": -0.215}, "r2SCAN": {"vacuum_step_hafnia_less_silica_eV": -1.776, "slab_gap_eV": 4.445, "highest_filled_state_shares": {"Si": 0.04, "O": 0.95, "Hf": 0.0, "Nd": 0.02, "Sm": 0.0}, "lowest_empty_state_shares": {"Si": 0.0, "O": 0.4, "Hf": 0.6, "Nd": 0.0, "Sm": 0.0}, "threshold_shift_V": -0.056, "largest_force_left_eV_per_angstrom": 0.107, "dopants": {"Nd": {"effective_coordination_number": 5.76, "oxygen_bond_angstrom": 2.39, "share_of_its_oxygens_on_Si": 0.57, "share_of_its_oxygens_on_Hf": 0.54}, "Sm": {"effective_coordination_number": 5.79, "oxygen_bond_angstrom": 2.318, "share_of_its_oxygens_on_Si": 0.23, "share_of_its_oxygens_on_Hf": 0.85}}, "Si_O_Si_bridges": 40, "oxygens_on_one_Si": 16, "O_O_bonds": 0}, "structure_from_the_learned_potentials": {"cell_angstrom": [10.5, 10.5, 30.0], "elements": "Si O O O O Si O Si O O O O O O O O Si O O O O Si Si O Si Si Si Si O O O O O O O O O Si O O O Si Si O O O Si O Si Si Si Si O O Si O O O O O O O Si Si O O Si Si O Si O O Hf O O O Hf O O Hf O Hf Hf Hf O O O Hf Hf Hf O O O O O O O O O O O Hf O Hf Hf O O O Hf Hf O Hf O Hf O O O O O Hf Hf O O O O O Hf O O O O Hf Hf O Hf O O O O O O O Hf Hf O Nd O O O Sm O O O O O Nd Nd Sm O Nd Nd O O Nd", "tags": "11111001100110100000000001110111011111111100100110011011011010110000000121211111112121121212121212212222112111111121222221222111221221112222122211111111111111111111", "positions_angstrom": [[2.738, 3.139, 15.029], [5.851, 3.6, 11.208], [9.953, 9.232, 15.174], [3.373, 6.749, 11.799], [4.096, 0.196, 10.556], [8.188, 0.898, 7.062], [1.486, 5.811, 5.414], [6.89, 9.685, 13.69], [1.263, 5.633, 12.614], [5.612, 6.841, 7.41], [10.018, 4.666, 8.673], [8.469, 3.689, 10.503], [1.323, 3.609, 14.25], [2.063, 1.444, 8.034], [9.134, 9.113, 10.39], [3.98, 1.221, 6.085], [5.26, 0.381, 6.656], [0.76, 6.857, 7.729], [5.217, 0.581, 8.256], [10.128, 4.132, 6.166], [8.543, 2.496, 7.389], [6.962, 6.324, 8.209], [1.515, 7.2, 6.323], [6.756, 0.891, 6.25], [4.861, 9.972, 9.364], [1.868, 6.52, 11.316], [9.762, 2.681, 10.732], [0.454, 9.945, 14.102], [9.312, 0.175, 6.088], [5.43, 10.362, 13.482], [7.132, 5.742, 11.896], [8.542, 2.708, 14.212], [3.102, 7.544, 6.536], [3.426, 1.824, 14.416], [7.98, 0.312, 13.459], [2.676, 2.957, 16.679], [6.338, 9.436, 9.991], [1.51, 4.011, 12.617], [1.117, 10.295, 10.333], [10.421, 1.88, 9.463], [6.586, 5.414, 9.483], [9.104, 1.42, 13.368], [1.259, 4.335, 6.127], [4.125, 8.691, 8.671], [1.68, 5.594, 9.976], [7.865, 5.227, 7.343], [2.407, 1.551, 6.403], [8.956, 6.352, 13.606], [7.523, 6.804, 13.108], [0.943, 5.465, 8.55], [9.067, 4.085, 7.422], [7.831, 9.16, 9.392], [0.016, 1.032, 14.068], [0.387, 9.993, 7.953], [0.137, 9.173, 11.042], [0.019, 9.458, 12.615], [1.448, 0.438, 5.707], [9.204, 1.585, 11.771], [6.306, 6.562, 14.193], [7.754, 7.709, 8.641], [0.403, 3.416, 11.621], [8.077, 10.421, 8.408], [7.079, 4.52, 10.744], [7.05, 2.903, 15.024], [0.643, 8.482, 5.77], [5.111, 9.277, 6.331], [0.287, 9.986, 6.329], [4.492, 8.036, 7.214], [2.027, 2.975, 5.67], [0.948, 0.635, 8.954], [1.867, 4.512, 7.63], [3.009, 3.578, 12.244], [8.377, 9.572, 23.048], [5.761, 3.986, 18.401], [4.496, 9.565, 24.534], [8.574, 2.564, 21.004], [4.651, 0.744, 20.328], [1.086, 7.489, 19.8], [8.489, 9.553, 20.909], [7.219, 9.629, 19.084], [3.561, 7.859, 18.952], [9.831, 7.982, 20.47], [0.542, 0.811, 24.145], [4.233, 4.603, 17.036], [7.262, 0.823, 22.765], [6.382, 8.178, 18.049], [8.961, 8.261, 18.664], [5.794, 0.818, 24.158], [2.333, 6.081, 19.154], [3.134, 6.056, 23.054], [0.895, 4.709, 19.305], [1.687, 9.558, 24.572], [8.964, 6.1, 20.722], [4.496, 6.06, 24.536], [3.403, 2.518, 20.846], [1.689, 6.056, 24.573], [8.549, 0.681, 18.748], [6.942, 6.072, 24.586], [1.692, 2.557, 24.572], [3.349, 6.1, 20.943], [4.546, 4.316, 22.571], [0.544, 7.809, 24.149], [4.542, 0.813, 22.573], [0.544, 4.308, 24.148], [6.254, 7.629, 16.021], [5.574, 5.943, 16.791], [4.499, 2.568, 24.528], [7.574, 3.978, 16.143], [2.128, 9.339, 19.149], [9.92, 8.139, 16.775], [3.346, 9.532, 20.941], [9.622, 0.868, 20.453], [5.971, 3.244, 13.908], [4.934, 4.085, 20.432], [9.789, 0.823, 22.561], [5.871, 9.458, 20.568], [9.794, 7.817, 22.566], [4.547, 7.808, 22.576], [9.747, 9.572, 24.519], [5.793, 4.318, 24.16], [8.38, 6.072, 23.054], [8.674, 3.99, 18.735], [7.264, 7.82, 22.768], [6.942, 2.569, 24.58], [6.939, 9.569, 24.578], [3.106, 0.624, 18.838], [9.779, 4.128, 20.349], [5.916, 2.367, 20.408], [2.016, 0.808, 22.757], [9.748, 6.066, 24.527], [0.489, 9.886, 20.191], [8.378, 2.572, 23.05], [3.132, 9.559, 23.055], [3.684, 4.509, 14.988], [4.77, 7.719, 20.522], [5.829, 0.52, 18.514], [9.791, 4.32, 22.565], [2.02, 7.807, 22.764], [7.264, 4.325, 22.77], [2.016, 4.308, 22.759], [3.491, 4.339, 18.998], [9.75, 2.568, 24.521], [5.795, 7.816, 24.163], [3.132, 2.56, 23.05], [8.256, 6.917, 16.412], [4.604, 1.667, 12.152], [6.907, 9.382, 15.287], [6.528, 1.7, 16.01], [1.284, 8.866, 17.381], [7.169, 2.363, 18.136], [0.405, 6.573, 16.147], [7.32, 8.392, 12.777], [1.972, 9.591, 14.475], [2.829, 5.98, 17.199], [0.398, 2.31, 20.048], [4.622, 0.248, 15.764], [9.516, 5.001, 15.221], [2.141, 2.639, 18.945], [4.403, 8.459, 15.834], [7.383, 5.876, 18.45], [4.781, 5.152, 12.817], [5.872, 6.017, 20.315], [0.906, 7.761, 10.959], [2.435, 7.492, 15.355]]}, "structure_after_r2SCAN": {"cell_angstrom": [10.5, 10.5, 30.0], "elements": "Si O O O O Si O Si O O O O O O O O Si O O O O Si Si O Si Si Si Si O O O O O O O O O Si O O O Si Si O O O Si O Si Si Si Si O O Si O O O O O O O Si Si O O Si Si O Si O O Hf O O O Hf O O Hf O Hf Hf Hf O O O Hf Hf Hf O O O O O O O O O O O Hf O Hf Hf O O O Hf Hf O Hf O Hf O O O O O Hf Hf O O O O O Hf O O O O Hf Hf O Hf O O O O O O O Hf Hf O Nd O O O Sm O O O O O Nd Nd Sm O Nd Nd O O Nd", "tags": "11111001100110100000000001110111011111111100100110011011011010110000000121211111112121121212121212212222112111111121222221222111221221112222122211111111111111111111", "positions_angstrom": [[2.352, 2.802, 14.705], [5.526, 3.473, 10.989], [9.834, 8.684, 15.02], [3.305, 6.704, 11.838], [3.975, 0.141, 10.481], [8.188, 0.898, 7.062], [1.486, 5.811, 5.414], [6.578, 9.419, 13.479], [1.148, 5.62, 12.593], [5.612, 6.841, 7.41], [10.018, 4.666, 8.673], [8.18, 3.414, 10.369], [0.941, 3.383, 13.995], [2.063, 1.444, 8.034], [9.112, 9.125, 10.398], [3.98, 1.221, 6.085], [5.26, 0.381, 6.656], [0.76, 6.857, 7.729], [5.217, 0.581, 8.256], [10.128, 4.132, 6.166], [8.543, 2.496, 7.389], [6.962, 6.324, 8.209], [1.515, 7.2, 6.323], [6.756, 0.891, 6.25], [4.861, 9.972, 9.364], [1.818, 6.51, 11.314], [9.566, 2.568, 10.691], [0.258, 9.725, 14.166], [9.312, 0.175, 6.088], [5.183, 10.208, 13.209], [6.877, 5.432, 11.845], [8.13, 2.355, 14.171], [3.102, 7.544, 6.536], [2.993, 1.519, 13.986], [7.797, -0.065, 13.297], [2.304, 2.474, 16.325], [6.331, 9.456, 9.993], [1.246, 3.986, 12.449], [1.108, 10.292, 10.334], [10.34, 1.807, 9.464], [6.509, 5.366, 9.417], [8.846, 1.122, 13.374], [1.259, 4.335, 6.127], [4.125, 8.691, 8.671], [1.672, 5.589, 9.975], [7.865, 5.227, 7.343], [2.407, 1.551, 6.403], [8.679, 6.196, 13.489], [7.233, 6.579, 12.97], [0.943, 5.465, 8.55], [9.067, 4.085, 7.422], [7.819, 9.164, 9.39], [-0.369, 0.741, 14.312], [0.387, 9.993, 7.953], [0.122, 9.171, 11.02], [0.027, 9.457, 12.594], [1.448, 0.438, 5.707], [9.188, 1.489, 11.845], [5.996, 6.296, 14.022], [7.754, 7.709, 8.641], [0.07, 3.574, 11.45], [8.077, 10.421, 8.408], [6.83, 4.325, 10.607], [6.593, 2.574, 14.897], [0.643, 8.482, 5.77], [5.111, 9.277, 6.331], [0.287, 9.986, 6.329], [4.492, 8.036, 7.214], [2.027, 2.975, 5.67], [0.948, 0.635, 8.954], [1.867, 4.512, 7.63], [2.72, 3.498, 12.044], [7.857, 8.905, 22.863], [5.255, 3.508, 18.185], [3.976, 8.898, 24.349], [8.038, 1.901, 20.803], [4.138, 0.132, 20.151], [0.619, 6.85, 19.72], [7.982, 8.892, 20.743], [6.72, 8.997, 18.968], [3.069, 7.222, 18.803], [9.328, 7.311, 20.294], [0.022, 0.144, 23.96], [3.771, 4.133, 16.801], [6.742, 0.156, 22.58], [5.9, 7.563, 17.921], [8.484, 7.61, 18.497], [5.274, 0.151, 23.973], [1.814, 5.456, 18.961], [2.614, 5.39, 22.869], [0.371, 4.102, 19.128], [1.167, 8.892, 24.387], [8.444, 5.454, 20.559], [3.976, 5.393, 24.351], [2.876, 1.887, 20.643], [1.169, 5.389, 24.388], [8.088, -0.007, 18.561], [6.422, 5.405, 24.401], [1.172, 1.89, 24.387], [2.874, 5.4, 20.744], [4.026, 3.649, 22.386], [0.024, 7.142, 23.964], [4.022, 0.146, 22.388], [0.024, 3.642, 23.963], [5.744, 7.251, 15.868], [5.104, 5.48, 16.488], [3.979, 1.901, 24.342], [7.126, 3.646, 16.007], [1.648, 8.705, 19.05], [9.401, 7.596, 16.617], [2.84, 8.888, 20.782], [9.133, 0.225, 20.275], [5.643, 2.993, 13.691], [4.386, 3.533, 20.217], [9.269, 0.156, 22.376], [5.363, 8.82, 20.446], [9.274, 7.15, 22.38], [4.027, 7.141, 22.391], [9.227, 8.905, 24.334], [5.273, 3.652, 23.975], [7.86, 5.405, 22.869], [8.163, 3.432, 18.562], [6.744, 7.153, 22.583], [6.422, 1.903, 24.395], [6.419, 8.903, 24.392], [2.624, -0.041, 18.673], [9.25, 3.5, 20.162], [5.365, 1.803, 20.17], [1.496, 0.142, 22.572], [9.228, 5.4, 24.342], [-0.019, 9.236, 20.041], [7.858, 1.906, 22.864], [2.612, 8.892, 22.87], [3.332, 4.138, 14.736], [4.295, 7.078, 20.345], [5.347, -0.124, 18.41], [9.271, 3.653, 22.38], [1.5, 7.14, 22.579], [6.744, 3.658, 22.585], [1.496, 3.641, 22.574], [2.977, 3.741, 18.745], [9.23, 1.901, 24.336], [5.275, 7.149, 23.978], [2.612, 1.893, 22.865], [7.761, 6.458, 16.2], [4.347, 1.645, 12.004], [6.446, 8.994, 15.051], [5.923, 1.379, 15.791], [0.813, 8.24, 17.272], [6.652, 1.765, 18.015], [-0.114, 6.003, 16.122], [6.972, 8.128, 12.549], [1.774, 9.477, 14.65], [2.349, 5.481, 17.0], [-0.134, 1.686, 19.85], [4.071, -0.187, 15.249], [8.992, 4.645, 14.99], [1.61, 1.998, 18.629], [3.92, 8.046, 15.673], [6.847, 5.267, 18.142], [4.546, 4.957, 12.691], [5.404, 5.412, 20.093], [0.869, 7.752, 10.942], [1.859, 7.169, 15.381]]}, "notes_on_the_results": {"known_limit": "Where our DFT code holds a lanthanide's 4f shell in the core, it uses pslibrary's PAW files with an added f projector. That projector was set by agreement with VASP, so a repeat in VASP isn't wholly independent. "}, "run_times": ["melt and quench of 2 cells with the learned potential PET-MAD, 64 runs (164 atoms): 2,916 to 4,838 s each on 4 vCPUs (AMD EPYC, Intel Xeon).", "r²SCAN relaxation in our DFT code, 128 runs (164 atoms): 154 to 1,115 s each on 16 vCPUs (AMD EPYC, Intel Xeon).", "HSE06 single point in our DFT code, 4 runs (164 atoms): 474 to 1,267 s each on 16 vCPUs (AMD EPYC, Intel Xeon)."]}